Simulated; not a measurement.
{"material": "amorphous Hf₀.₆La₀.₄O₁.₈ on Ge", "family": "amorphous insulators on silicon, germanium and other cubic channels", "design": {"channel": "Ge", "host": "Hf", "guest": "La", "share": 0.4, "nitrogen": 0}, "what": "band alignment of amorphous Hf₀.₆La₀.₄O₁.₈ and Ge(001), as the mean of 10 stacks", "method": "A stack is periodic, with two abrupt interfaces on Ge(001), and has no native oxide, interlayer, hydrogen or fixed charge. The insulator has just enough extra anions to take the electrons of the faces' cut bonds. The insulator was melted and quenched between the faces by the learned potential PET-MAD, with every mass set to 25 u, under restraints that keep the channel whole, its back bonds free of anions, the anions apart and the film unpolarised. Then r²SCAN relaxed it for up to about eight steps at one k-point, with the channel's inner planes held, and lined up the two sides by the potentials at their atoms. The insulator's edges are medians over 6 cells of the glass alone, which PET-MAD quenched and r²SCAN relaxed. They are from PBE0 with 1/ε∞ of exact exchange, in one snapshot of PET-MAD's zero-point and 300 K vibrations. The channel's edges are HSE06's at r²SCAN's lattice, with the valence edge raised as spin–orbit coupling raises r²SCAN's. The code is our DFT code, but for the channel's lattice and spin–orbit shift and the glass's ε∞, which are VASP's. The optical permittivity is from r²SCAN in VASP.", "check_against_measurements": {"summary": "This method failed its check, against internal photoemission from one group on 12 channels and photoemission from seven groups on silicon. Between channels, a change in the insulator's conduction edge over the channel's valence edge was 0.68 eV off (root mean square), where 0.5 was allowed and predicting no change gives 0.70. A change of insulator was 0.69 eV off for electrons, against 0.64, and 0.87 for holes, against 0.92. Without silica, both were about twice as far off as predicting no change. Against internal photoemission, the conduction edges of insulators other than silica lay 0.5 eV too low on silicon, on average, and 0.5 eV too high on germanium. Barriers for holes were 0.7 eV too high on average, and Al₂O₃'s and HfO₂'s on silicon 0.9 to 2.3 eV too high. Nine of the alloy channels weren't compared, SiGe among them. The channel's gap, which the barrier for electrons subtracts, is unchecked, as are the density, the permittivity and the bonds.", "properties": {}}, "caveats": ["The potential feels no long-range field, and it sets where the ions near the interface end up, and so the interface's dipole. Melting eight pairs again in r²SCAN moved their mean barriers by up to 0.7 eV, and the standard errors leave that out.", "A stack has a gap if r²SCAN gives it over 0.3 eV at its one k-point. The others are averaged in, and the mean is unsound if they are the majority.", "By our own rule, a cell is partly crystallised if its cations' strongest Bragg peak is over half a perfect crystal's. Glassy ones have 0.15 to 0.4 of it, and some lie between.", "The hybrid's gaps of these glasses can miss those of real films by about 2 eV either way. Silica's is 9.9 eV against a measured 8.9 (Afanas'ev and Stesmans, 2000)."], "against_photoemission": "This very pair wasn't compared. In the check's Hf₂La₂O₇ on Ge, the insulator's conduction edge over the channel's valence edge is 0.71 eV above one group's measured value, and the barrier for holes is 0.65 eV below what follows from that group's gap of the insulator. This design may miss by another amount.", "percent_of_stacks_with_a_gap": 70.0, "channel_gap_ev": 0.618, "values": {"electron_barrier_ev": 2.794, "hole_barrier_ev": 2.423, "insulator_gap_ev": 5.835, "density_g_cm3": 7.774, "optical_permittivity": 4.109}, "standard_errors_of_sampling": {"electron_barrier_ev": 0.127, "hole_barrier_ev": 0.126, "insulator_gap_ev": 0.103, "density_g_cm3": 0.041, "optical_permittivity": 0.019}, "standard_deviation_between_stacks_ev": 0.356, "with_the_glass_edges_from": {"r2scan": {"electron_barrier_ev": 2.282, "hole_barrier_ev": 1.469}, "hse06": {"electron_barrier_ev": 2.66, "hole_barrier_ev": 2.155}, "dielectric_dependent_pbe0_at_rest": {"electron_barrier_ev": 2.993, "hole_barrier_ev": 2.509}}, "partly_crystallised_but_counted_with_the_rest": {"stacks": "0 of 10", "cells_of_the_glass": "0 of 6"}, "definitions": "The barrier for holes is the channel's valence edge less the insulator's, and that for electrons is the insulator's conduction edge less the channel's. By our own rule, the glass's valence edge passes over one filled level for every 20 anions, which in oxides usually puts it 0.2 to 0.7 eV under the highest, and with nitrogen can put it further. Its conduction edge passes over up to as many empty levels that are spread over fewer than ten atoms.", "run_times": ["r²SCAN and HSE06 on the channel's crystal in our DFT code (8 atoms): 44 s on 16 vCPUs (Intel Xeon).", "melt, quench and vibrations of the glass with PET-MAD, 6 runs (98 atoms): 1,473 to 1,861 s each on 4 vCPUs (AMD EPYC).", "r²SCAN relaxation of the glass in our DFT code, 6 runs (98 atoms): 194 to 507 s each on 16 vCPUs (AMD EPYC, Intel Xeon).", "levels of the glass in our DFT code, once with HSE06 and twice with dielectric-dependent PBE0, 6 runs (98 atoms): 481 to 1,260 s each on 16 vCPUs (AMD EPYC, Intel Xeon).", "melt and quench of the insulator on the channel with PET-MAD, 10 runs (216 atoms): 519 to 1,538 s each on 16 vCPUs (AMD EPYC, Intel Xeon).", "r²SCAN relaxation of the stack in our DFT code, 10 runs (216 atoms): 278 to 706 s each on 16 vCPUs (AMD EPYC, Intel Xeon)."]}